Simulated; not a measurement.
{"formula": "Li2Pt(IO3)6", "space_group": "P3", "property": "point defect", "of": {"defect": "interstitial H"}, "method": {"name": "DD-RSH-CAM supercell at one k-point, with the atoms held where r²SCAN left them after a search in PBEsol, and corrected for its size", "program": "VASP 6.6.1, with our DFT code for the band gap and the permittivities, and pydefect 0.10.1 for the correction"}, "notes": ["Charges from +1 to −3 were calculated, in a supercell of 81 atoms whose images lie 10.7 Å apart. There, at one mean-value k-point, away from Γ, VASP relaxed 18 defect structures with PBEsol, and then, with r²SCAN, the best at each charge that the defect held. A relaxation stops, often at its first step in the second functional, once it is predicted to gain under 4 meV more in the first or 8 meV in the second, and that gain is counted. One that runs out of steps may have up to 50 meV left. The size correction (after Kumagai and Oba) uses a static permittivity of 7.0 to 9.1 by axis.", "Only its likeliest places were calculated, so a lower one may have been missed. Only the nearest neighbours are listed, so longer bonds may be left out.", "The remaining notes are on the crystal's structure and ground state.", "In our tests on compounds of Rh, Ir, Pd, Pt or Au with oxygen or a halogen, the gap in r²SCAN was typically 30 to 50% narrower than HSE06's, which may itself be too wide."], "caution": "Some of these results are doubtful; see the notes after them.", "values": {"host_band_gap_eV": 4.91, "stable_charges": null, "transition_levels": [{"charges": "+1/0", "above_valence_band_eV": 2.89, "below_conduction_band_eV": 2.01}]}, "structure": {"cell": {"a": 9.285, "c": 5.289}, "sites": [["Li", "1a", 0, 0, 0], ["Li", "1b", "1/3", "2/3", 0.4549], ["Pt", "1c", "2/3", "1/3", 0.553], ["I", "3d", 0.0072, 0.3612, 0.9132], ["I", "3d", 0.3048, 0.3024, 0.4236], ["O", "3d", 0.057, 0.2149, 0.7768], ["O", "3d", 0.1135, 0.5337, 0.6994], ["O", "3d", 0.1717, 0.7229, 0.2343], ["O", "3d", 0.2189, 0.1233, 0.2195], ["O", "3d", 0.463, 0.2088, 0.7655], ["O", "3d", 0.5294, 0.3875, 0.3231]], "relaxed_in": "r²SCAN", "starting_structure": "a guess, made by putting other elements into another crystal's structure, and relaxing or resizing it with learned potentials"}, "ground_state": {"method": "r²SCAN", "program": "our DFT code", "energy_above_hull_meV_per_atom": 0, "magnetic_order": "none"}, "notes_on_the_results": {"notes": ["VASP then ran DD-RSH-CAM on six of the defect's structures and on the perfect cell, with the atoms held. Those are the states that were stable in r²SCAN or might become so, and the hybrid hasn't tested any other charge. The valence-band top is the perfect cell's highest level, moved by r²SCAN's step from its k-point to the true top, and the gap of 4.9 eV is DD-RSH-CAM's by our DFT code. These values leave out spin–orbit coupling, which narrows the ground state's gap by 0.04 eV. DD-RSH-CAM's share of exact exchange falls from 100% at short range to 24% at long range, which is the inverse of the crystal's electronic permittivity, and is half way between at 0.4 Å. Where a band edge is made of d levels whose shell isn't full, DD-RSH-CAM's gap can be far too wide: by 1 to 3 eV in the monoxides from MnO to NiO (Liu et al., 2020, J. Phys.: Condens. Matter 32, 015502). In our tests it is 0.7 eV too wide in TiO₂, whose shell is empty, and in LiCoO₂, whose cobalt has no moment, it is 6.5 eV where HSE06 gives 4.2.", "The study in r²SCAN has these doubts. A charge more negative than −1 would be unusual for this defect, and isn't counted. Its last electrons may be trapped on the host's atoms beside it. H is bonded at −1 as it is at +1, so it isn't a hydride there, and the two electrons are on the host. By this method an electron also traps itself in the perfect crystal, by 0.83 eV, so no more than the rest of its depth binds it to the defect. Whether a charge more negative than −1 is stable isn't known, since that turns on an energy that this method can't give. The hybrid ran only on its structures, so a level beside a charge of −2 isn't settled here either.", "At a charge of −1 it was run only without spin, between two states that have spin. So a lower state there may have been missed, and the level that skips it isn't settled.", "As the Fermi level rises through the gap, the defect's charge seems to go from +1 to 0, then −2. (+1/0) lies 2.89 eV above the valence-band top and 2.01 eV below the conduction-band bottom. (0/−2) isn't settled, and came out 3.69 eV above the valence-band top and 1.22 eV below the conduction-band bottom. It takes more than one electron at once (negative U), and there the charge −1 lies 0.19 eV higher.", "Counting from the valence-band top, the study from r²SCAN's energies, in HSE06's gap of 3.5 eV, has (+1/0) at 2.31 eV; (0/−1) unsettled at 2.69 eV; (−1/−2) at 3.15 eV. That puts (+1/0) 1.23 eV and (−1/−2) 0.39 eV below HSE06's conduction-band bottom. That study's energy at a charge of 0 isn't plain r²SCAN's, whose self-interaction tends to spread a carrier. The trapped electron's energy is taken from its orbital, as calculated in the same structure without that carrier. Not all of that study's levels are settled.", "At a charge of +1, it has 1 O at 1.02 Å. At a charge of 0, with one unpaired electron and 70% of the atoms' spin on one Pt, it has 1 O at 1.01 Å. At a charge of −2, with one unpaired electron and 66% of the atoms' spin on one Pt, it has 1 O at 1.01 Å, and one O atom has moved 1.0 Å away from it.", "At a charge of −2, DD-RSH-CAM leaves a force of 2.1 eV/Å, net of any in the perfect cell, on an atom, so that state might gain up to some tenths of an eV by relaxing. With self-interaction taken out, the study in r²SCAN traps an electron 1.23 eV from the conduction-band bottom, at a charge of 0. Methods can differ by half an eV or more on such a carrier, even on one structure.", "At a charge of −3 at least one starting structure didn't settle, or rearranged the whole cell, and is left out."], "on_the_method": {"known_error": "This sort of defect wasn't checked systematically, but donors' levels deeper than 0.1 eV were 0.4 eV from measured ones on average, and anion vacancies' 0.2 eV."}}, "run_times": {"this_property": ["Our DFT code, r²SCAN DFPT permittivity and Born charges with their ground state (27 atoms, 36 k-points, further k-points of its own for the field's response): 33 s on 16 vCPUs (Intel Xeon).", "Our DFT code, RPA@r²SCAN dielectric matrix at one q-point with its ground state (27 atoms, 2 k-points, 1,647 empty bands, 150 eV screening cutoff): 99 s on 16 vCPUs (Intel Xeon).", "Our DFT code, DD-RSH-CAM single point (27 atoms, 36 k-points): 6.6 min on 16 vCPUs (Intel Xeon).", "Our DFT code, DD-RSH-CAM's screened stand-in single point with band energies, 2 runs (27 atoms, 36 k-points): 7.3 min (bands at 1 k-point) and 8.0 min (bands at 4 k-points) on 16 vCPUs (Intel Xeon).", "Our DFT code, r²SCAN single point (27 atoms, 36 k-points): 47 s on 4 vCPUs (Intel Xeon).", "Our DFT code, HSE06 single point with band energies (27 atoms, 36 k-points, bands at 4 k-points): 3.2 min on 16 vCPUs (AMD EPYC).", "Our DFT code, r²SCAN single point with band energies (27 atoms, 48 k-points, bands at 4 k-points): 47 s on 4 vCPUs (Intel Xeon).", "Our DFT code, r²SCAN DFPT Γ-point phonons, permittivity and Born charges with their ground state (27 atoms, 36 k-points, further k-points of its own for the field's response): 3.4 min on 16 vCPUs (Intel Xeon).", "pydefect, finite-size charge corrections, 29 runs: 2 to 3 s each on 4 vCPUs, summing to 59 s.", "Its runs, timed or not, include those on the perfect crystal, and the semilocal search for the defect's structures."]}}